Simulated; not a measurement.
{"formula": "SiC", "space_group": "P6_3mc", "property": "a dopant's or impurity's charge states, levels and formation energy", "of": {"defect": "Sr on Si's site", "site": ["Si", "2a", 0, 0, 0]}, "series": ["Guests on Si's site in SiC (P6_3mc)", "Sr on Si's site in different crystals"], "results": {"r²SCAN": {"method": {"name": "r²SCAN supercell at one k-point, searched from several starting structures in PBEsol, corrected for its size, and set against HSE06's band edges, with the energies of the states that are stable or nearly so from a larger supercell of 184 atoms", "program": "VASP 6.6.1 for the supercells and the alignment of the band edges, and our DFT code for the host's permittivities, gap in HSE06 and competing phases, with our own scripts for the search, the relaxations and the size correction", "known_error": "As it's run here, against 16 measured levels of s and p elements on a site (12 in Si or Ge), this method was 0.09 eV off on average, or 7% of the gap (34% at worst), where guessing mid-gap is 31% off. That passed our mark. It gave no value for 2 more. The tests of the method as it's run here weren't blind: the calculation, and our rules for which values count, were refined after results on those cases had been seen, though nothing was fitted to them. Formation energies were checked only for 8 interstitial 3d metals in Si, and were 0.43 eV (16%) from measured ones on average, and mostly too low.", "formation_energies": "They are VASP's, all shifted by under 0.01 eV, which is our DFT code's difference from it on single points at a charge of −1, each with its own elements. That is because VASP's PAW files here are lighter."}, "values": {"host_band_gap_in_HSE06_eV": 3.14, "stable_charges": [2, 1, 0, -1, -2], "transition_levels": [{"charges": "+2/+1", "above_valence_band_eV": 0.48, "below_conduction_band_eV": 2.66}, {"charges": "+1/0", "above_valence_band_eV": 1.0, "below_conduction_band_eV": 2.14}, {"charges": "0/-1", "above_valence_band_eV": 1.44, "below_conduction_band_eV": 1.7}, {"charges": "-1/-2", "above_valence_band_eV": 1.95, "below_conduction_band_eV": 1.19}], "formation_energy_with_fermi_level_at_valence_band_top_eV": {"+2": 5.85, "+1": 6.33, "0": 7.32, "-1": 8.76, "-2": 10.71}, "formation_energy_with_fermi_level_in_mid_gap_eV": 7.19, "growth_for_these_energies": {"favours_the_defect": "most", "chemical_potentials_from_elements_at_0_K_eV": {"Sr": -0.48, "Si": -0.58}, "in_equilibrium_with": ["solid SrC₆ from the Materials Project", "solid SrSi from the Materials Project"]}, "unpaired_electrons": {"+2": 4, "+1": 3, "0": 2, "-1": 1, "-2": 0}, "capture_of_a_carrier": {"charge_before": 0, "captures": "electron", "zero_phonon_line_eV": 1.7, "relaxation_energy_eV": 0.33, "mean_phonon_energy_meV": 71, "huang_rhys_factor": 4.7, "classical_barrier_to_nonradiative_capture_eV": 1.43, "emission_peak_if_radiative_eV": 1.37, "emission_width_at_300_K_eV": 0.38}}, "bader_charges": {"method": "Bader's partition of r²SCAN's density in our DFT code, on VASP's structures and spins, in units of e. They are usually much smaller than formal charges.", "by_the_cell's_charge": {"+2": {"guest": 1.4, "atom_that_it_replaces": 2.9, "nearest_neighbours": [{"element": "C", "count": 4, "mean_charge": -2.34, "in_the_perfect_crystal": -2.89}]}, "+1": {"guest": 1.38, "atom_that_it_replaces": 2.9, "nearest_neighbours": [{"element": "C", "count": 4, "mean_charge": -2.46, "in_the_perfect_crystal": -2.89}]}, "0": {"guest": 1.35, "atom_that_it_replaces": 2.9, "nearest_neighbours": [{"element": "C", "count": 4, "mean_charge": -2.58, "in_the_perfect_crystal": -2.89}]}, "−1": {"guest": 1.32, "atom_that_it_replaces": 2.9, "nearest_neighbours": [{"element": "C", "count": 4, "mean_charge": -2.72, "in_the_perfect_crystal": -2.89}]}, "−2": {"guest": 1.3, "atom_that_it_replaces": 2.9, "nearest_neighbours": [{"element": "C", "count": 4, "mean_charge": -2.85, "in_the_perfect_crystal": -2.89}]}}}, "second_code": {"method": "Our DFT code repeated the stable states in r²SCAN as single points on VASP's structures and spins, with its own PAW files and its own energies of the elements. It then searched each for a lower electronic state, with the spin free and the atoms held. The structures, the band edges, any change in a larger supercell and any hydrogen-like estimate are taken from the first calculation, so those aren't checked.", "levels_above_valence_band": {"(+2/+1)": {"VASP_eV": 0.48, "dft_eV": 0.44, "difference_as_percent_of_the_gap": -1.0}, "(+1/0)": {"VASP_eV": 1.0, "dft_eV": 0.98, "difference_as_percent_of_the_gap": -0.5}, "(0/−1)": {"VASP_eV": 1.44, "dft_eV": 1.41, "difference_as_percent_of_the_gap": -0.8}, "(−1/−2)": {"VASP_eV": 1.95, "dft_eV": 1.93, "difference_as_percent_of_the_gap": -0.6}}, "formation_energy_from_the_elements_in_mid_gap": {"VASP_eV": 7.29, "dft_eV": 7.29, "difference_as_percent": 0.0}, "search_by_charge": {"+2": "It found no state more than 0.05 eV lower.", "+1": "It found no state more than 0.05 eV lower.", "0": "It found no state more than 0.05 eV lower.", "−1": "It found no state more than 0.05 eV lower.", "−2": "It found no state more than 0.05 eV lower."}}, "g0w0": {"method": "Our DFT code ran G₀W₀ from r²SCAN, without spin–orbit coupling, on the host's own cell, with a k-mesh of 6×6×2, and on the defect's closed shells, with the supercell's 96 sites and one k-point. A closed shell's quasiparticle gives the level with the atoms held, and our own code corrects that for the cell's size, taking its charge as a point. VASP's energy of the relaxation that follows is added where an electron leaves, and subtracted where one arrives. A level that takes several electrons at once is the mean of its steps. These levels weren't converged in the cell's size or checked against measurements, and a d or f level can depend strongly on the functional from which G₀W₀ starts.", "host's_gap_eV": 3.47, "levels": {"(−1/−2)": {"r²SCAN's_level_as_percent_of_HSE06's_gap": 62, "G₀W₀'s_level_above_its_valence_band_eV": 1.96, "as_percent_of_its_gap": 57, "steps": [{"from_charge": -2, "to_charge": -1, "G₀W₀'s_level_with_the_atoms_held_eV": 1.7, "r²SCAN's_relaxation_energy_eV": 0.33, "change_in_a_larger_supercell_eV": -0.07}]}}}}, "HSE06": {"method": {"name": "HSE06 supercell at one k-point, with the atoms relaxed from where r²SCAN left them after a search in PBEsol, and corrected for its size, with r²SCAN's changes of energy in a larger supercell of 184 atoms", "program": "Our DFT code, after the semilocal runs in VASP 6.6.1, with our own scripts for the search, the relaxations and the size correction", "known_error": "As it's run here, against 18 measured levels of s and p elements on a site (13 in Si or Ge), this method was 0.08 eV off on average, or 9% of the gap (36% at worst), and mostly too high, where guessing mid-gap is 32% off. That passed our mark. The tests of the method as it's run here weren't blind: the calculation, and our rules for which values count, were refined after results on those cases had been seen, though nothing was fitted to them."}, "values": {"host_band_gap_eV": 3.14, "stable_charges": [2, 1, 0, -1, -2], "transition_levels": [{"charges": "+2/+1", "above_valence_band_eV": 0.33, "below_conduction_band_eV": 2.81}, {"charges": "+1/0", "above_valence_band_eV": 0.78, "below_conduction_band_eV": 2.35}, {"charges": "0/-1", "above_valence_band_eV": 1.17, "below_conduction_band_eV": 1.97}, {"charges": "-1/-2", "above_valence_band_eV": 1.78, "below_conduction_band_eV": 1.36}], "capture_of_a_carrier": {"charge_before": -2, "captures": "hole", "zero_phonon_line_eV": 1.78, "relaxation_energy_eV": 0.43, "mean_phonon_energy_meV": 65, "huang_rhys_factor": 6.7, "classical_barrier_to_nonradiative_capture_eV": 1.04, "emission_peak_if_radiative_eV": 1.34, "emission_width_at_300_K_eV": 0.43}}}, "DD-RSH-CAM": {"method": {"name": "DD-RSH-CAM supercell at one k-point, with the atoms relaxed from where r²SCAN left them after a search in PBEsol, and corrected for its size, with r²SCAN's changes of energy in a larger supercell of 184 atoms", "program": "Our DFT code, after the semilocal runs in VASP 6.6.1, with our own scripts for the search, the relaxations and the size correction", "known_error": "As it's run here, against 16 measured levels of s and p elements on a site (13 in Si or Ge), this method was 0.10 eV off on average, or 10% of the gap (42% at worst), and mostly too high, where guessing mid-gap is 31% off. That passed our mark. It gave no value for 2 more. The tests of the method as it's run here weren't blind: the calculation, and our rules for which values count, were refined after results on those cases had been seen, though nothing was fitted to them."}, "values": {"host_band_gap_eV": 3.34, "stable_charges": [2, 1, 0, -1, -2], "transition_levels": [{"charges": "+2/+1", "above_valence_band_eV": 0.49, "below_conduction_band_eV": 2.85}, {"charges": "+1/0", "above_valence_band_eV": 0.96, "below_conduction_band_eV": 2.37}, {"charges": "0/-1", "above_valence_band_eV": 1.36, "below_conduction_band_eV": 1.98}, {"charges": "-1/-2", "above_valence_band_eV": 1.95, "below_conduction_band_eV": 1.38}], "capture_of_a_carrier": {"charge_before": -2, "captures": "hole", "zero_phonon_line_eV": 1.95, "relaxation_energy_eV": 0.43, "mean_phonon_energy_meV": 66, "huang_rhys_factor": 6.6, "classical_barrier_to_nonradiative_capture_eV": 1.33, "emission_peak_if_radiative_eV": 1.52, "emission_width_at_300_K_eV": 0.43}}}}, "agreement": "The functionals r²SCAN, HSE06 and DD-RSH-CAM agree that this defect can turn positive (a donor level) or negative (an acceptor level), and that it is stable at a charge of +2, +1, 0, −1 and −2. A level counts here however deep it is, and needn't dope the crystal. Of the levels that can be compared, (0/−1) differs most: r²SCAN, HSE06 and DD-RSH-CAM put it 46%, 37% and 41% of the way up their gaps, and differ by 9% of the gap. These results aren't independent: the hybrids start from r²SCAN's structures and spins, or from each other's, and try no other charge, and r²SCAN takes HSE06's band edges.", "formation_energy_from_the_elements_in_mid_gap": {"about": "The guest comes from its element at 0 K, and any atom that it replaces returns to its own, so no compound limits their chemical potentials. The Fermi level is in the middle of HSE06's gap, and each method has its own lowest charge there. The elements have r²SCAN's structures and magnetic orders in each method, but for weak moments and moves worth under 0.05 eV, and any change that r²SCAN found in a larger supercell is added in each. Unless it's noted otherwise, the r²SCAN and rev-vdW-DF2 values are VASP's, shifted by our DFT code's difference from it on single points in r²SCAN. The HSE06 value comes from the same code and supercells as its levels, with no dispersion forces. The rev-vdW-DF2 value comes from single points in VASP on r²SCAN's structures and spins, at each charge within 0.5 eV of the lowest in r²SCAN. HSE06's and rev-vdW-DF2's formation energies haven't been checked against measurements.", "r²SCAN": {"program": "VASP, shifted towards our DFT code", "charge": -1, "energy_eV": 7.29}, "HSE06": {"program": "our DFT code", "charge": -1, "energy_eV": 7.49, "by_charge_with_fermi_level_at_valence_band_top_eV": {"+2": 6.77, "+1": 7.1, "0": 7.88, "−1": 9.06, "−2": 10.83}}, "rev-vdW-DF2": {"program": "VASP, shifted towards our DFT code", "charge": -1, "energy_eV": 7.03}, "agreement": {"on_the_sign": "they agree", "spread_eV": 0.46, "spread_as_percent_of_the_mean_size": 6}}, "explaining_quantities": {"about": "These are for the first supercell, and the charges that came out stable, except those whose energy is only an estimate. Each functional relaxes from the last one's structure, and stops once it's predicted to gain under 8 meV more (16 in r²SCAN, after its first step), so distances may be a few hundredths of an Å off its own minimum, or still the last one's. One k-point can split bonds that should be equal, by as much as 6% for a soft centre in a narrow gap, and so a splitting of that size doesn't show a real distortion. A guest's move off its site may be false too. Orbitals are Kohn–Sham ones at the supercell's one k-point, which misses the band edges, and count from that functional's own valence-band top with no correction for the cell's charge, so they aren't transition levels. The nearest atoms needn't all be bonded.", "host_band_edges_on_r²SCAN's_structure_with_the_mean_potentials_aligned": {"r²SCAN": {"valence_band_top_eV": 0.0, "conduction_band_bottom_eV": 2.61}, "HSE06": {"valence_band_top_eV": -0.48, "conduction_band_bottom_eV": 2.66}}, "host_static_permittivity_in_r²SCAN_principal_values": [9.8, 9.8, 10.4], "r²SCAN": {"moments_and_shares": "within VASP's atomic spheres", "nearest_atoms_of_the_replaced_atom_Å": {"C": [1.88, 1.88, 1.88, 1.89]}, "by_charge": {"+2": {"nearest_atoms_Å": {"C": [2.34, 2.34, 2.34, 2.37]}, "guest_off_its_site_Å": 0.04, "largest_move_of_a_host_atom_Å": 0.47, "the_cell's_moment_μB": 4, "moment_on_the_guest_μB": 0.49, "highest_filled_orbital": {"eV": -0.26, "percent_on_the_guest": 0}, "lowest_empty_orbital": {"eV": 0.52, "percent_on_the_guest": 20}}, "+1": {"nearest_atoms_Å": {"C": [2.32, 2.32, 2.33, 2.38]}, "guest_off_its_site_Å": 0.05, "largest_move_of_a_host_atom_Å": 0.47, "the_cell's_moment_μB": 3, "moment_on_the_guest_μB": 0.37, "highest_filled_orbital": {"eV": 0.39, "percent_on_the_guest": 18}, "lowest_empty_orbital": {"eV": 0.95, "percent_on_the_guest": 21}}, "0": {"nearest_atoms_Å": {"C": [2.31, 2.31, 2.32, 2.37, 2.88]}, "guest_off_its_site_Å": 0.17, "largest_move_of_a_host_atom_Å": 0.5, "the_cell's_moment_μB": 2, "moment_on_the_guest_μB": 0.24, "highest_filled_orbital": {"eV": 0.6, "percent_on_the_guest": 21}, "lowest_empty_orbital": {"eV": 1.04, "percent_on_the_guest": 21}}, "-1": {"nearest_atoms_Å": {"C": [2.29, 2.3, 2.35, 2.36]}, "guest_off_its_site_Å": 0.19, "largest_move_of_a_host_atom_Å": 0.51, "the_cell's_moment_μB": 1, "moment_on_the_guest_μB": 0.12, "highest_filled_orbital": {"eV": 0.79, "percent_on_the_guest": 21}, "lowest_empty_orbital": {"eV": 1.21, "percent_on_the_guest": 20}}, "-2": {"nearest_atoms_Å": {"C": [2.32, 2.33, 2.33, 2.34]}, "guest_off_its_site_Å": 0.03, "largest_move_of_a_host_atom_Å": 0.46, "the_cell's_moment_μB": 0, "highest_filled_orbital": {"eV": 0.94, "percent_on_the_guest": 19}, "lowest_empty_orbital": {"eV": 3.06, "percent_on_the_guest": 2}}}}, "HSE06": {"moments_and_shares": "Hirshfeld's and Voronoi's, in our DFT code", "nearest_atoms_of_the_replaced_atom_Å": {"C": [1.88, 1.88, 1.88, 1.89]}, "by_charge": {"+2": {"nearest_atoms_Å": {"C": [2.34, 2.34, 2.34, 2.38]}, "guest_off_its_site_Å": 0.05, "largest_move_of_a_host_atom_Å": 0.47, "the_cell's_moment_μB": 4, "moment_on_the_guest_μB": 0.4, "highest_filled_orbital": {"eV": -0.28, "percent_on_the_guest": 0}, "lowest_empty_orbital": {"eV": 1.0, "percent_on_the_guest": 7}}, "+1": {"nearest_atoms_Å": {"C": [2.32, 2.32, 2.32, 2.38]}, "guest_off_its_site_Å": 0.06, "largest_move_of_a_host_atom_Å": 0.47, "the_cell's_moment_μB": 3, "moment_on_the_guest_μB": 0.31, "highest_filled_orbital": {"eV": 0.55, "percent_on_the_guest": 7}, "lowest_empty_orbital": {"eV": 1.44, "percent_on_the_guest": 9}}, "0": {"nearest_atoms_Å": {"C": [2.31, 2.31, 2.31, 2.38, 2.87]}, "guest_off_its_site_Å": 0.2, "largest_move_of_a_host_atom_Å": 0.5, "the_cell's_moment_μB": 2, "moment_on_the_guest_μB": 0.2, "highest_filled_orbital": {"eV": 0.69, "percent_on_the_guest": 8}, "lowest_empty_orbital": {"eV": 1.54, "percent_on_the_guest": 9}}, "-1": {"nearest_atoms_Å": {"C": [2.29, 2.33, 2.33, 2.35]}, "guest_off_its_site_Å": 0.17, "largest_move_of_a_host_atom_Å": 0.58, "the_cell's_moment_μB": 1, "moment_on_the_guest_μB": 0.1, "highest_filled_orbital": {"eV": 0.73, "percent_on_the_guest": 8}, "lowest_empty_orbital": {"eV": 2.02, "percent_on_the_guest": 8}}, "-2": {"no_atom_moved_in_this_functional": true, "nearest_atoms_Å": {"C": [2.32, 2.33, 2.33, 2.34]}, "guest_off_its_site_Å": 0.03, "largest_move_of_a_host_atom_Å": 0.46, "the_cell's_moment_μB": 0, "highest_filled_orbital": {"eV": 0.89, "percent_on_the_guest": 8}, "lowest_empty_orbital": {"eV": 3.6, "percent_on_the_guest": 0}}}}, "DD-RSH-CAM": {"moments_and_shares": "Hirshfeld's and Voronoi's, in our DFT code", "nearest_atoms_of_the_replaced_atom_Å": {"C": [1.88, 1.88, 1.88, 1.89]}, "by_charge": {"+2": {"nearest_atoms_Å": {"C": [2.33, 2.34, 2.34, 2.37]}, "guest_off_its_site_Å": 0.05, "largest_move_of_a_host_atom_Å": 0.47, "the_cell's_moment_μB": 4, "moment_on_the_guest_μB": 0.41, "highest_filled_orbital": {"eV": -0.28, "percent_on_the_guest": 0}, "lowest_empty_orbital": {"eV": 1.3, "percent_on_the_guest": 7}}, "+1": {"nearest_atoms_Å": {"C": [2.32, 2.32, 2.32, 2.38]}, "guest_off_its_site_Å": 0.06, "largest_move_of_a_host_atom_Å": 0.47, "the_cell's_moment_μB": 3, "moment_on_the_guest_μB": 0.31, "highest_filled_orbital": {"eV": 0.57, "percent_on_the_guest": 7}, "lowest_empty_orbital": {"eV": 1.77, "percent_on_the_guest": 9}}, "0": {"nearest_atoms_Å": {"C": [2.31, 2.31, 2.31, 2.38, 2.87]}, "guest_off_its_site_Å": 0.2, "largest_move_of_a_host_atom_Å": 0.5, "the_cell's_moment_μB": 2, "moment_on_the_guest_μB": 0.2, "highest_filled_orbital": {"eV": 0.72, "percent_on_the_guest": 8}, "lowest_empty_orbital": {"eV": 1.88, "percent_on_the_guest": 9}}, "-1": {"nearest_atoms_Å": {"C": [2.29, 2.33, 2.33, 2.35]}, "guest_off_its_site_Å": 0.18, "largest_move_of_a_host_atom_Å": 0.58, "the_cell's_moment_μB": 1, "moment_on_the_guest_μB": 0.1, "highest_filled_orbital": {"eV": 0.75, "percent_on_the_guest": 8}, "lowest_empty_orbital": {"eV": 2.35, "percent_on_the_guest": 8}}, "-2": {"no_atom_moved_in_this_functional": true, "nearest_atoms_Å": {"C": [2.32, 2.33, 2.33, 2.34]}, "guest_off_its_site_Å": 0.03, "largest_move_of_a_host_atom_Å": 0.46, "the_cell's_moment_μB": 0, "highest_filled_orbital": {"eV": 0.9, "percent_on_the_guest": 8}, "lowest_empty_orbital": {"eV": 3.81, "percent_on_the_guest": 0}}}}}, "structure": {"host": {"relaxed_in": "r²SCAN", "relaxed_by": "our DFT code", "cell": {"a": 3.078, "c": 10.077}, "sites": [["Si", "2a", 0, 0, 0], ["Si", "2b", "1/3", "2/3", 0.2501], ["C", "2a", 0, 0, 0.1874], ["C", "2b", "1/3", "2/3", 0.4381]], "starting_structure": "a calculated one from the Alexandria database"}, "defect_in_r²SCAN": {"supercell_vectors_Å": [[0.0, 0.0, 10.077], [9.233, 5.331, 0.0], [0.0, 10.662, 0.0]], "the_16_nearest_atoms_from_the_guest_by_charge_Å": {"+2": [["C", 1.92, 1.11, -0.72], ["C", -1.93, 1.11, -0.72], ["C", -0.01, -2.23, -0.72], ["C", -0.01, 0.0, 2.37], ["C", -0.01, 0.0, -2.98], ["Si", 1.61, 0.93, -2.55], ["Si", -1.62, 0.93, -2.55], ["Si", -0.01, -1.87, -2.55], ["Si", 1.58, 2.75, 0.06], ["Si", 3.17, -0.01, 0.05], ["Si", 1.59, -2.75, 0.05], ["Si", -1.59, 2.75, 0.05], ["Si", -3.18, -0.01, 0.06], ["Si", -1.6, -2.75, 0.06], ["Si", -0.01, 1.83, 2.64], ["Si", 1.58, -0.92, 2.64]], "+1": [["C", -1.92, 1.1, -0.7], ["C", 0.0, -2.21, -0.7], ["C", 1.92, 1.11, -0.71], ["C", -0.01, 0.0, 2.38], ["C", -0.01, 0.0, -2.99], ["Si", -1.62, 0.93, -2.51], ["Si", -0.01, -1.86, -2.51], ["Si", 1.6, 0.93, -2.52], ["Si", 1.57, -2.75, 0.06], ["Si", 3.16, 0.0, 0.06], ["Si", 1.58, 2.74, 0.06], ["Si", -1.59, 2.74, 0.06], ["Si", -3.17, 0.0, 0.06], ["Si", -1.58, -2.75, 0.06], ["Si", -0.01, 1.82, 2.65], ["Si", 1.57, -0.92, 2.65]], "0": [["C", -1.93, 1.11, -0.59], ["C", 0.0, -2.23, -0.59], ["C", 1.94, 1.12, -0.6], ["C", -0.01, 0.0, 2.37], ["C", -0.01, 0.0, -2.88], ["Si", -0.01, -1.88, -2.4], ["Si", -1.63, 0.93, -2.39], ["Si", 1.61, 0.93, -2.42], ["Si", 3.16, 0.0, 0.19], ["Si", 1.58, 2.74, 0.19], ["Si", 1.56, -2.75, 0.18], ["Si", -1.6, 2.73, 0.18], ["Si", -1.58, -2.75, 0.18], ["Si", -3.17, 0.01, 0.18], ["Si", 1.51, -0.89, 2.75], ["Si", -0.02, 1.76, 2.75]], "-1": [["C", -1.82, 1.22, -0.66], ["C", 0.15, -2.19, -0.66], ["C", 1.96, 1.13, -0.62], ["C", 0.13, 0.08, 2.36], ["C", 0.12, 0.07, -2.95], ["Si", -1.49, 1.01, -2.45], ["Si", 0.13, -1.8, -2.45], ["Si", -3.04, 0.1, 0.12], ["Si", -1.43, -2.68, 0.12], ["Si", 1.73, 1.0, -2.39], ["Si", -1.4, -0.81, 2.71], ["Si", -1.46, 2.81, 0.11], ["Si", 1.71, -2.67, 0.11], ["Si", 1.72, 2.75, 0.11], ["Si", 3.24, 0.11, 0.11], ["Si", 0.14, 1.84, 2.69]], "-2": [["C", 0.01, -2.2, -0.74], ["C", 1.91, 1.1, -0.75], ["C", -1.91, 1.1, -0.75], ["C", 0.0, 0.0, 2.34], ["C", 0.0, 0.0, -3.06], ["Si", -1.6, 0.93, -2.5], ["Si", 1.61, 0.92, -2.5], ["Si", 0.0, -1.86, -2.5], ["Si", -3.13, 0.04, 0.01], ["Si", 1.61, 2.69, 0.01], ["Si", -1.53, -2.74, 0.01], ["Si", -1.6, 2.7, 0.01], ["Si", 3.14, 0.04, 0.01], ["Si", 1.54, -2.74, 0.01], ["Si", 0.0, 1.77, 2.63], ["Si", -1.53, -0.89, 2.63]]}}}, "notes": {"on all the methods": ["Charges from +2 to −2 were calculated, in a supercell of 96 atoms whose images lie 10.1 Å apart. There, at one mean-value k-point, away from Γ, VASP relaxed 73 defect structures with PBEsol, and then, with r²SCAN, the best at each charge that the defect held. A relaxation stops, often at its first step in the second functional, once it is predicted to gain under 4 meV more in the first or 8 meV in the second (16 after its first step), and that gain is counted. One that runs out of steps may have up to 50 meV left. The size correction (after Kumagai and Oba) uses a static permittivity of 9.8 to 10.4 by axis. Of the structures in PBEsol, 28 began from random distortions on the reported site, at charges of +2, +1, 0, −1 and −2. Where PBEsol left other forms near the best there, the lowest few were relaxed in r²SCAN too. That stage found no clearly lower state that is counted. Each of two sites of Si had its own search through the charges. The numbers here are for the site Si1, on which the defect costs least in r²SCAN, to within 0.05 eV, at a charge of 0.", "The levels on the other site are only for information, and are from r²SCAN's energies in the first supercell, counted from HSE06's valence-band top. On Si2 it costs 0.44 eV more in mid-gap, and has (+2/+1) at 0.62 eV; (+1/0) at 1.11 eV; (0/−1) at 1.57 eV; (−1/−2) at 2.30 eV.", "Only the nearest neighbours are listed, so longer bonds may be left out.", "An element's sites are numbered in the order in which the structure lists them.", "Every value leaves out spin–orbit coupling, which in r²SCAN hardly changes the host's gap.", "The host was relaxed with its symmetry kept. On a coarser k-mesh that both codes took, VASP's gap with the supercell's PAW files differs from our DFT code's in HSE06 by +0.004 eV (+0.1%), and in DD-RSH-CAM by +0.027 eV (+0.8%).", "DD-RSH-CAM's share of exact exchange comes from the electronic permittivity in r²SCAN, and wasn't made self-consistent. Fitted to the screening in the random-phase approximation on r²SCAN's bands, its inverse range is 1.45 Å⁻¹.", "The search can still miss a lower structure. In 91 settled defects of a random sample, twelve further random starting structures at each charge that they held lowered the least energy at some Fermi level by over 0.1 eV in 11, in r²SCAN's first supercell. The median of those falls was 0.4 eV (17% of the gap), and the largest 1.9 eV. Counting unstable charges too, 27 of 424 states fell by over 0.1 eV. This record's values include no such further random structures.", "To scale any error here, 0.1 eV is 3.2% of this crystal's gap in HSE06. The tests and other runs of ours that the methods' notes cite mostly used earlier builds of the programs."], "on r²SCAN": ["Aligned by the mean electrostatic potential, HSE06's valence-band top lies 0.48 eV below r²SCAN's, and its conduction-band bottom 0.05 eV above r²SCAN's, whose gap is 2.61 eV with the supercell's settings. Unless it is said below, a deep level stays put while those edges move, so its depth changes by that edge's shift.", "With r²SCAN, VASP also relaxed the states that are stable or nearly so in a larger supercell, of 184 atoms whose images lie 13.0 Å apart, and corrected them likewise. That changed their energies by −0.11 eV at +2, −0.08 eV at +1, −0.09 eV at 0, −0.18 eV at −1, −0.10 eV at −1 with the hole trapped, −0.13 eV at −1 with the hole trapped in another way and −0.25 eV at −2. The results include those changes, while the structures and the relaxation that follows a capture are the first cell's. Any other charge takes the change of the nearest one that was repeated without a trapped carrier. Counting from the valence-band top, the first cell alone gave (+2/+1) at 0.45 eV; (+1/0) at 1.00 eV; (0/−1) at 1.53 eV; (−1/−2) at 2.02 eV. A still larger cell might move the formation energy by up to as much again, either way.", "At a charge of −2, it has 4 C at 2.33 Å, where Si had 4 C at 1.88 Å. At a charge of −1, with one unpaired electron and 70% of the atoms' spin on two C and one Sr, it has 4 C at 2.29 to 2.36 Å, where Si had 4 C at 1.88 Å. At a charge of 0, with two unpaired electrons and 72% of the atoms' spin on three C and one Sr, it has 4 C at 2.31 to 2.37 Å, where Si had 4 C at 1.88 Å. At a charge of +1, with three unpaired electrons and 71% of the atoms' spin on one Sr and four C, it has 4 C at 2.32 to 2.38 Å, where Si had 4 C at 1.88 Å. At a charge of +2, with four unpaired electrons and 71% of the atoms' spin on one Sr and four C, it has 4 C at 2.34 to 2.37 Å, where Si had 4 C at 1.88 Å.", "At a charge of 0 the defect can capture an electron from the conduction-band bottom, which frees 1.70 eV. The atoms then move, by 1.6 amu^½ Å in mass-weighted distance, and give 0.33 eV to phonons, so the emission peaks at 1.37 eV. Of that relaxation, 0.09 eV is the correction for the cell's size, mostly for the ions' polarisation beyond it. The motion and its forces are only those within the cell. By the forces that set off that motion, the phonons' mean energy is 71 meV, and so the Huang–Rhys factor is 4.7. That makes the band 0.36 eV wide at half its height in the cold, and 0.38 eV at 300 K. The two states' parabolas cross 1.4 eV up, which is the classical barrier to capture without light. Any error in HSE06's gap passes into these energies. The two charges' structures weren't found in matching places and orientations, and copies that are alike in the crystal can differ in energy in this supercell at its one k-point. So the final state was relaxed again from its copy nearest the initial structure, and ended 0.05 eV lower. The relaxation above is to the state as first found, and is unsure by at least that difference, which is 16% of it. Stiff modes rule the phonons' mean energy, so the Huang–Rhys factor is a lower bound. In our tests of an earlier version of this method in GaN, emission peaks were 0.15 to 0.9 eV too low, or 4 to 26% of its gap.", "The supercell's shape and volume were held, and the strain around this Sr reaches its images, so the formation energies may be too high or too low.", "The level (+2/+1) lies inside r²SCAN's own valence band, and would leave the gap if it moved with that edge to HSE06's. HSE06 often makes so wide a gap too narrow, by a few tenths of an eV or, in the widest, by over 2 eV, so levels may lie further from one edge or both than is given, and one just inside the true gap may be missed. The edges' error also passes into the formation energies of charged states, and of those with a shallow or localised carrier.", "The chemical potentials rest on energies at 0 K in r²SCAN, by our DFT code, of the elements, the host and any competing phases, each relaxed within its symmetry and searched for lower magnetic states in small cells. Those phases were picked from lists of known and predicted crystals by earlier calculations and learned potentials' estimates, so one may have been missed. Unmeasured cells that seem to be only the host with a little of the guest weren't counted.", "The potentials depend on a compound of which our lists have no measured structure. If it isn't really so stable, the defect would usually cost less."], "on HSE06": ["Our DFT code then relaxed the perfect cell and six of the defect's structures in HSE06, on the same lattice. The perfect cell's atoms hardly moved. The valence-band top and the gap of 3.14 eV are HSE06's by our DFT code for the crystal's own cell, whose atoms were relaxed likewise, but on a k-mesh and with its symmetry kept. That hardly changed the gap.", "At each structure's end our DFT code searched for a lower electronic state, with the net spin free. The atoms were held in that search, so it can miss a state that is lower only once they have moved. At a charge of +2 it found a state 0.03 eV lower, with a net moment of 0.0 μB, which isn't counted, since the host's atoms take moments in it.", "With r²SCAN, VASP also relaxed the states that are stable or nearly so in a larger supercell, of 184 atoms whose images lie 13.0 Å apart, and corrected them likewise. That changed their energies by −0.11 eV at +2, −0.08 eV at +1, −0.09 eV at 0, −0.18 eV at −1 and −0.25 eV at −2. HSE06 wasn't run in that cell, and its energies at those charges are given the same changes. Any other charge takes the change of the nearest one that was repeated without a trapped carrier. Where its own hole is spread and not trapped, that state takes the change of the one without it.", "As the Fermi level rises through the gap, the defect's charge goes from +2 to +1, then 0, then −1, then −2. (+2/+1) lies 0.33 eV above the valence-band top and 2.81 eV below the conduction-band bottom. (+1/0) lies 0.78 eV above the valence-band top and 2.35 eV below the conduction-band bottom. (0/−1) lies 1.17 eV above the valence-band top and 1.97 eV below the conduction-band bottom. (−1/−2) lies 1.78 eV above the valence-band top and 1.36 eV below the conduction-band bottom.", "Counting from the valence-band top, the study from r²SCAN's energies, in the same gap, has (+2/+1) at 0.48 eV; (+1/0) at 1.00 eV; (0/−1) at 1.44 eV; (−1/−2) at 1.95 eV.", "At a charge of −2, it has 4 C at 2.33 Å, where Si had 4 C at 1.88 Å. At a charge of −1, with one unpaired electron and 51% of the atoms' spin on one C, it has 4 C at 2.29 to 2.35 Å, where Si had 4 C at 1.88 Å. At a charge of 0, with two unpaired electrons and 64% of the atoms' spin on three C and one Sr, it has 4 C at 2.31 to 2.38 Å, where Si had 4 C at 1.88 Å. At a charge of +1, with three unpaired electrons and 63% of the atoms' spin on four C and one Sr, it has 4 C at 2.32 to 2.38 Å, where Si had 4 C at 1.88 Å. At a charge of +2, with four unpaired electrons and 61% of the atoms' spin on four C and one Sr, it has 4 C at 2.34 to 2.38 Å, where Si had 4 C at 1.88 Å.", "The defect's own relaxation in HSE06 gained 0.01 eV at +2, 0.00 eV at +1, 0.01 eV at 0, 0.01 eV at −1 and 0.00 eV at −2.", "At a charge of −2 the defect can capture a hole from the valence-band top, which frees 1.78 eV. The atoms then move, by 1.7 amu^½ Å in mass-weighted distance, and give 0.43 eV to phonons, so the emission peaks at 1.34 eV. Of that relaxation, 0.10 eV is the correction for the cell's size, mostly for the ions' polarisation beyond it. The motion and its forces are only those within the cell. By the forces that set off that motion, the phonons' mean energy is 65 meV, and so the Huang–Rhys factor is 6.7. That makes the band 0.40 eV wide at half its height in the cold, and 0.43 eV at 300 K. The two states' parabolas cross 1.0 eV up, which is the classical barrier to capture without light. Any error in HSE06's gap passes into these energies. Stiff modes rule the phonons' mean energy, so the Huang–Rhys factor is a lower bound. This hybrid's light, as it's calculated here, wasn't checked against measurement.", "HSE06 often makes so wide a gap too narrow, by a few tenths of an eV or, in the widest, by over 2 eV, so levels may lie further from one edge or both than is given, and one just inside the true gap may be missed.", "The search can miss holes that are trapped on separate anions, and the hybrid was given a further start for them only where its notes say so, on one choice of atoms. So a state with several holes may lie lower than any here, by some tenths of an eV or more, which would move or add levels on the valence band's side."], "on DD-RSH-CAM": ["Our DFT code then relaxed the perfect cell and six of the defect's structures in DD-RSH-CAM, on the same lattice. The perfect cell's atoms hardly moved. The valence-band top and the gap of 3.34 eV are DD-RSH-CAM's by our DFT code for the crystal's own cell, whose atoms were relaxed likewise, but on a k-mesh and with its symmetry kept. That hardly changed the gap. DD-RSH-CAM's share of exact exchange falls from 100% at short range to 15% at long range, which is the inverse of the crystal's electronic permittivity, and is half way between at 0.3 Å.", "At each structure's end our DFT code searched for a lower electronic state, with the net spin free. The atoms were held in that search, so it can miss a state that is lower only once they have moved. For the states that count it found none more than 0.03 eV lower.", "With r²SCAN, VASP also relaxed the states that are stable or nearly so in a larger supercell, of 184 atoms whose images lie 13.0 Å apart, and corrected them likewise. That changed their energies by −0.11 eV at +2, −0.08 eV at +1, −0.09 eV at 0, −0.18 eV at −1 and −0.25 eV at −2. DD-RSH-CAM wasn't run in that cell, and its energies at those charges are given the same changes. Any other charge takes the change of the nearest one that was repeated without a trapped carrier. Where its own hole is spread and not trapped, that state takes the change of the one without it.", "As the Fermi level rises through the gap, the defect's charge goes from +2 to +1, then 0, then −1, then −2. (+2/+1) lies 0.49 eV above the valence-band top and 2.85 eV below the conduction-band bottom. (+1/0) lies 0.96 eV above the valence-band top and 2.37 eV below the conduction-band bottom. (0/−1) lies 1.36 eV above the valence-band top and 1.98 eV below the conduction-band bottom. (−1/−2) lies 1.95 eV above the valence-band top and 1.38 eV below the conduction-band bottom.", "Counting from the valence-band top, the study from r²SCAN's energies, in HSE06's gap of 3.1 eV, has (+2/+1) at 0.48 eV; (+1/0) at 1.00 eV; (0/−1) at 1.44 eV; (−1/−2) at 1.95 eV. That puts (+2/+1) 2.66 eV, (+1/0) 2.14 eV, (0/−1) 1.70 eV and (−1/−2) 1.19 eV below HSE06's conduction-band bottom.", "At a charge of −2, it has 4 C at 2.33 Å, where Si had 4 C at 1.88 Å. At a charge of −1, with one unpaired electron and 51% of the atoms' spin on one C, it has 4 C at 2.29 to 2.35 Å, where Si had 4 C at 1.88 Å. At a charge of 0, with two unpaired electrons and 65% of the atoms' spin on three C and one Sr, it has 4 C at 2.31 to 2.38 Å, where Si had 4 C at 1.88 Å. At a charge of +1, with three unpaired electrons and 64% of the atoms' spin on four C and one Sr, it has 4 C at 2.32 to 2.38 Å, where Si had 4 C at 1.88 Å. At a charge of +2, with four unpaired electrons and 61% of the atoms' spin on four C and one Sr, it has 4 C at 2.33 to 2.37 Å, where Si had 4 C at 1.88 Å.", "The defect's own relaxation in DD-RSH-CAM gained 0.01 eV at +2, 0.00 eV at +1, 0.01 eV at 0, 0.01 eV at −1 and 0.00 eV at −2.", "At a charge of −2 the defect can capture a hole from the valence-band top, which frees 1.95 eV. The atoms then move, by 1.7 amu^½ Å in mass-weighted distance, and give 0.43 eV to phonons, so the emission peaks at 1.52 eV. Of that relaxation, 0.10 eV is the correction for the cell's size, mostly for the ions' polarisation beyond it. The motion and its forces are only those within the cell. By the forces that set off that motion, the phonons' mean energy is 66 meV, and so the Huang–Rhys factor is 6.6. That makes the band 0.40 eV wide at half its height in the cold, and 0.43 eV at 300 K. The two states' parabolas cross 1.3 eV up, which is the classical barrier to capture without light. Any error in DD-RSH-CAM's gap passes into these energies. Stiff modes rule the phonons' mean energy, so the Huang–Rhys factor is a lower bound. This hybrid's light, as it's calculated here, wasn't checked against measurement.", "The search can miss holes that are trapped on separate anions, and the hybrid was given a further start for them only where its notes say so, on one choice of atoms. So a state with several holes may lie lower than any here, by some tenths of an eV or more, which would move or add levels on the valence band's side."]}, "run_times": ["HSE06 single point, with a search for lower states, in our DFT code (96 atoms): 147 s on 8 vCPUs (AMD EPYC).", "HSE06 relaxation, with a search for lower states, in our DFT code, 2 runs (96 atoms): 65 to 237 s each on 8 vCPUs (AMD EPYC).", "HSE06 band edges of the host in our DFT code, 2 runs (8 atoms): 6 to 9 s each on 16 vCPUs (AMD EPYC).", "HSE06 relaxation of the host's own cell in our DFT code (8 atoms): 11 s on 8 vCPUs (AMD EPYC).", "HSE06 relaxation, with a search for lower states, in our DFT code, 6 runs (96 atoms): 10 to 29 s each on one H200.", "DD-RSH-CAM single point, with a search for lower states, in our DFT code (96 atoms): 237 s on 8 vCPUs (AMD EPYC).", "DD-RSH-CAM relaxation, with a search for lower states, in our DFT code, 2 runs (96 atoms): 75 to 346 s each on 8 vCPUs (AMD EPYC).", "DD-RSH-CAM band edges of the host in our DFT code, 2 runs (8 atoms): 7 to 9 s each on 16 vCPUs (AMD EPYC).", "DD-RSH-CAM relaxation of the host's own cell in our DFT code (8 atoms): 19 s on 8 vCPUs (AMD EPYC).", "DD-RSH-CAM relaxation, with a search for lower states, in our DFT code, 6 runs (96 atoms): 16 to 43 s each on one H200.", "HSE06 single point, with a search for lower states, in our DFT code (96 atoms): 15 s on one H200.", "DD-RSH-CAM single point, with a search for lower states, in our DFT code (96 atoms): 32 s on one H200.", "HSE06 single point of a reference in our DFT code, 2 runs (1 to 2 atoms): 7 to 14 s each on 8 vCPUs (AMD EPYC).", "r²SCAN single point, with a search for lower states, in our DFT code, 6 runs (96 atoms): 39 to 300 s each on 8 vCPUs (AMD EPYC, Intel Xeon).", "r²SCAN single point of a reference in our DFT code, 2 runs (1 to 2 atoms): 2 s each on 8 vCPUs (AMD EPYC).", "G₀W₀ of the host in our DFT code (8 atoms): 7 s on 16 vCPUs (AMD EPYC).", "G₀W₀ of a doped supercell in our DFT code (96 atoms): 37 s on 16 vCPUs (AMD EPYC)."]}